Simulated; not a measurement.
{"formula": "Ni2Pd9Bi", "space_group": "P4/mmm", "property": "magnetic ground state among collinear orders", "method": {"name": "r²SCAN", "program": "dft", "known_error": "On metals of V to Ni other than oxides and halides in our tests, it told rightly whether a magnet has a net moment or is an antiferromagnet in 82 of 96, made strong magnets' net moments 14% too large on average, and gave moments to 13 of 22 that have no magnetic order. Its competing phases and elements may have used any of our builds. Put on one zero, their energies agreed within 0.13 meV per atom in nine of ten, but about one magnetic run in fifty ended in another state."}, "notes": ["The moments are spins alone, and a site's is that within a sphere whose radius is about 0.4 of its atom's shortest bond.", "A label such as Pd1 counts that element's sites, in the structure's order.", "The values with spin–orbit coupling rest on a further run, with no atom moved and the spins started along c. All the others leave it out.", "Moments that are too large can reverse the polarisation's sign, as they do in iron.", "In our tests r²SCAN made most magnetic metals' net moments too large, a few by over half. A weak moment can be several times too large, and even a large one may not be real."], "caution": "Some of these results are doubtful; see the notes after them.", "structure": {"cell": {"a": 3.956, "c": 11.633}, "sites": [["Ni", "2g", 0, 0, 0.344], ["Pd", "1c", 0.5, 0.5, 0], ["Pd", "2e", 0, 0.5, 0.5], ["Pd", "2h", 0.5, 0.5, 0.3417], ["Pd", "4i", 0, 0.5, 0.1832], ["Bi", "1a", 0, 0, 0]], "relaxed_in": "r²SCAN", "starting_structure": "a calculated one from the Alexandria database"}, "values": {"magnetic_order": "ferromagnetic", "kind_of_order_is_decided_in_this_method": false, "net_moment_μB_per_formula_unit": 3.97, "magnetisation_T": 0.25, "site_moments_μB": {"Ni": 1.2, "Pd1": 0.04, "Pd2": 0.31, "Pd3": 0.28, "Pd4": 0.14}, "spin_polarisation_at_fermi_level_percent": -37, "with_spin_orbit": {"sizes_of_spin_moments_μB": {"Ni": 1.19, "Pd": {"from": 0.05, "to": 0.3}}, "net_spin_moment_μB_per_formula_unit": 3.95}, "without_it_on_the_same_k_points": {"sizes_of_spin_moments_μB": {"Ni": 1.2, "Pd": {"from": 0.05, "to": 0.31}}, "net_spin_moment_μB_per_formula_unit": 4.05}, "list_of_orders_from_another_structure_or_filling": [{"order": "spins opposed in none of the Ni–Ni pairs at 3.58 Å, half at 3.95 Å and none at 8.00 Å", "energy_meV_per_magnetic_atom": -47}, {"order": "spins opposed in none of the Ni–Ni pairs at 3.58 Å, none at 3.95 Å and all at 8.00 Å", "energy_meV_per_magnetic_atom": -2.7}, {"order": "parallel spins", "energy_meV_per_magnetic_atom": 0}, {"order": "spins opposed in none of the Ni–Ni pairs at 3.58 Å, half at 3.95 Å and all at 8.00 Å", "energy_meV_per_magnetic_atom": 4.2}, {"order": "spins opposed in all of the Ni–Ni pairs at 3.58 Å, half at 3.95 Å and all at 8.00 Å", "energy_meV_per_magnetic_atom": 11.9}]}, "ground_state": {"method": "r²SCAN", "program": "dft", "energy_above_hull_meV_per_atom": 56}, "notes_on_the_results": {"notes": ["By their coarse meshes of k-points, the list's energies can be several meV off.", "The polarisation is averaged over about 0.1 eV, and is negative since it favours the minority spin.", "The magnetic order is undecided, since an order that lay near or below parallel spins in rougher runs has no final run on this structure. The values are for the lowest that has one.", "This is the lowest state found from 15 collinear starts. The list's distances and energies, per Ni, are from rougher runs with fewer k-points, on the structure to which parallel spins first relaxed. With the two compared states relaxed and with the full k-points, the best other state lies 14.7 meV per Ni higher. The list leaves out further states, from +12.8 up.", "Parallel spins gain 72 meV per Ni by a distortion that changes the crystal's symmetry, to which an opposed order led.", "A distortion to a lower symmetry shifts atoms by up to 0.03 Å, which is averaged out in the structure that is given.", "Another order, which lay 2.7 meV per Ni below parallel spins in the rougher runs, has no final run on this state's structure. So their lead may be smaller.", "The list is from before parallel spins gained 72 meV per Ni, so its differences hold much of that gain, and aren't couplings of the spins."]}}